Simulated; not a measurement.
{"formula": "Pb5Zr3Ti2O15", "space_group": "Cmm2", "property": "refractive index and optical absorption", "method": {"name": "r²SCAN by independent particles, moved to HSE06's gap, without excitons, local fields, phonons or spin–orbit coupling", "program": "dft", "known_error": "In our tests on 54 crystals with direct gaps over 1.2 eV, it missed the refractive index measured below the gap by 3% on average, while Abbe numbers were about a quarter too high, and absorption near the edge was often only half the measured."}, "notes": ["If p, d or f levels of Pb form a band edge, spin–orbit coupling mixes them, which can brighten a weak or forbidden transition, though not one that parity forbids, and can shrink the spread between polarisations.", "The onsets share the error of HSE06's gap. In our tests on 25 oxides of early transition metals to which it gave 2 to 4 eV, HSE06 missed the measured gap, mostly an edge of absorption, by 0.4 eV on average, and was usually too wide.", "Coordinates of k are in the reciprocal axes of the conventional cell.", "The remaining notes are on the crystal's structure and ground state.", "The gap in r²SCAN is typically 20 to 30% too narrow, by our tests."], "caution": "Some of these results are doubtful; see the notes after them.", "values": {"refractive_index_at_long_wavelengths": 2.32, "electronic_permittivity": 5.36, "refractive_index_at_589_nm": 2.39, "refractive_index_at_589_nm_by_polarisation": {"along a": 2.4, "along b": 2.4, "along c": 2.39}, "birefringence_at_long_wavelengths": 0.008, "birefringence_at_589_nm": 0.012, "abbe_number": 23, "onset_of_direct_absorption_at_1_per_μm_eV": 4.21, "onset_above_band_gap_eV": 0.84, "onset_of_direct_absorption_at_10_per_μm_eV": 4.55, "direct_absorption_at_589_nm_per_μm": 0, "efficiency_of_an_ideal_solar_cell_0.5_μm_thick_by_direct_absorption_percent": 0.0}, "measured": ["Measured on PbZr0.6Ti0.4O3 (alloy, R3m): refractive index 2.45 (film, at 800 nm, ellipsometry)."], "structure": {"cell": {"a": 5.692, "b": 28.484, "c": 4.302}, "sites": [["Pb", "2a", 0, 0, 0], ["Pb", "4e", 0, 0.2032, 0.0131], ["Pb", "4e", 0, 0.3966, 0.0047], ["Zr", "2b", 0, 0.5, 0.5668], ["Zr", "4e", 0, 0.1037, 0.5698], ["Ti", "4e", 0, 0.2977, 0.5634], ["O", "2b", 0, 0.5, 0.1096], ["O", "4c", 0.25, 0.25, 0.6586], ["O", "4e", 0, 0.1043, 0.1116], ["O", "4e", 0, 0.2967, 0.1571], ["O", "8f", 0.2369, 0.3457, 0.6532], ["O", "8f", 0.2477, 0.0516, 0.6505]], "relaxed_in": "r²SCAN", "starting_structure": "a calculated one from the Alexandria database"}, "ground_state": {"method": "r²SCAN", "program": "dft", "energy_above_hull_meV_per_atom": 31, "magnetic_order": "none"}, "notes_on_the_results": {"notes": ["Every transition is moved up by 0.90 eV, which makes the least direct gap 4.00 eV, as in HSE06. The band gap in HSE06 is 3.37 eV, and without phonons nothing is absorbed between the two.", "The transition across r²SCAN's least direct gap, at the zone-boundary point k = (0, 1, 0.5), is weak: its Kane energy 2|p|²/m is 0.46 eV, as a mean over polarisations (0.00 along a, 0.13 along b and 1.2 along c). That is summed over the 2 transitions within about 0.03 eV of the lowest. The first transition at that point whose mean Kane energy is 1 eV or more lies 0.57 eV higher.", "Some polarisation reaches 1 per μm at 4.12 eV, and at 4.28 eV all of them do, a spread of 0.16 eV. By axis, it is first reached at 4.22 eV along a, 4.28 eV along b and 4.12 eV along c.", "Up to 11 eV, the mean ε₂, smoothed, has a peak of 10 at 7.2 eV.", "Spin–orbit coupling, which is left out, narrows the least direct gap by 0.27 eV, and may move the onsets by as much."]}, "run_times": {"this_property": ["HSE06 single point with band energies (25 atoms, 30 k-points, bands at 4 k-points): 50 s on 16 vCPUs (AMD EPYC).", "r²SCAN single point with independent-particle optics, 2 runs (25 atoms, 60 k-points): 44 s (1 k-point for the optics, 65 empty bands) and 13 min (100 empty bands) on 4 vCPUs (AMD EPYC).", "Together these used 70 vCPU-minutes."]}}